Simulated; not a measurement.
{"formula": "RbKSnSe2S", "space_group": "P-1", "property": "refractive index and optical absorption", "method": {"name": "r²SCAN+rVV10 by independent particles, moved to HSE06's gap, without excitons, local fields, phonons or spin–orbit coupling", "program": "dft", "known_error": "In our tests on 54 crystals with direct gaps over 1.2 eV, it missed the refractive index measured below the gap by 3% on average, while Abbe numbers were about a quarter too high, and absorption near the edge was often only half the measured."}, "notes": ["The onsets share the error of HSE06's gap. In our tests on 150 semiconductors to which it gave 1 to 4 eV, HSE06 missed the measured gap by 0.3 eV on average, and was up to about 1 eV too narrow in ionic ones.", "The remaining notes are on the crystal's structure and ground state.", "The gap in r²SCAN+rVV10 is typically 20 to 30% too narrow, by our tests."], "caution": "Some of these results are doubtful; see the notes after them.", "structure": {"cell": {"a": 6.935, "b": 7.73, "c": 8.515, "alpha": 76.69, "beta": 73.44, "gamma": 66.93}, "sites": [["Rb", "2i", 0.1527, 0.4526, 0.1847], ["K", "2i", 0.4001, 0.7999, 0.3742], ["Sn", "2i", 0.1433, 0.9379, 0.8101], ["Se", "2i", 0.136, 0.1861, 0.5683], ["Se", "2i", 0.3455, 0.6025, 0.7708], ["S", "2i", 0.2255, 0.0359, 0.035]], "relaxed_in": "r²SCAN+rVV10", "starting_structure": "a calculated one from the Open Quantum Materials Database"}, "values": {"refractive_index_at_long_wavelengths": 2.06, "electronic_permittivity": 4.26, "refractive_index_at_589_nm": 2.17, "refractive_index_at_589_nm_by_polarisation": {"at 11° from a": 2.05, "at 31° from c": 2.2, "at 33° from b": 2.27}, "birefringence_at_long_wavelengths": 0.188, "birefringence_at_589_nm": 0.228, "abbe_number": 12, "onset_of_direct_absorption_at_1_per_μm_eV": 3.04, "onset_above_band_gap_eV": 0.14, "onset_of_direct_absorption_at_10_per_μm_eV": 3.48, "direct_absorption_at_589_nm_per_μm": 0, "efficiency_of_an_ideal_solar_cell_0.5_μm_thick_by_direct_absorption_percent": 4.0}, "ground_state": {"method": "r²SCAN+rVV10", "program": "dft", "energy_above_hull_meV_per_atom": 1, "magnetic_order": "none"}, "notes_on_the_results": {"notes": ["Every transition is moved up by 0.58 eV, which makes the least direct gap 2.99 eV, as in HSE06. The band gap in HSE06 is 2.90 eV, and without phonons nothing is absorbed between the two.", "The transition across r²SCAN+rVV10's least direct gap, at Γ, is allowed: its Kane energy 2|p|²/m is 1.25 eV, as a mean over polarisations. That is summed over the 2 transitions within about 0.03 eV of the lowest. Another strong transition lies only 0.10 eV higher, and isn't counted.", "Some polarisation reaches 1 per μm at 2.99 eV, and at 3.11 eV all of them do, a spread of 0.12 eV. The first polarisation lies at 16° from a and the last at 49° from c, 87° apart.", "Up to 10 eV, the mean ε₂, smoothed by 0.1 eV, has peaks of 3.9 at 4.5 eV, 6.5 at 5.7 eV, 6.4 at 6.7 eV and 6.7 at 7.8 eV.", "Sunlight (AM1.5G) offers 2.4 mA/cm² above the band gap of 2.90 eV, of which a film 500 nm thick on a mirror, with no reflection at its front, absorbs 1.7 by direct transitions. With only the radiative loss of a perfect absorber with that gap, a film's efficiency would be 4.0%.", "Spin–orbit coupling, which is left out, narrows the least direct gap by 0.07 eV, and may move the onsets by as much."]}, "run_times": {"this_property": ["HSE06 single point with band energies (12 atoms, 36 k-points, bands at 8 k-points): 33 s on 32 vCPUs (Intel Xeon).", "r²SCAN+rVV10 single point with independent-particle optics (12 atoms, 48 k-points, 139 bands, k·p interpolation between the k-points): 61 s on 16 vCPUs (Intel Xeon).", "r²SCAN+rVV10 single point with independent-particle optics (12 atoms, 48 k-points, 1 k-point for the optics, 24 empty bands): 23 s on 16 vCPUs (Intel Xeon).", "Together these used 40 vCPU-minutes."]}}